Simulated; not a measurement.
{"material": "CaRu2Ge2", "space_group": "I4/mmm (139)", "method": "Plane-wave PAW DFT in our DFT code, on a perfect, fully ordered crystal, which may really be disordered, or stable only at another pressure or temperature. The main method, r²SCAN, relaxed it at 0 K within its space group, and searched its primitive cell for a lower electronic or magnetic state. Its Fermi surface is in r²SCAN, PBEsol, LAK (the meta-GGA of Lebeda, Aschebrock and Kümmel), HSE06 and r²SCAN with spin–orbit coupling, all from that structure and any moments, with no further search. Spin–orbit coupling is left out unless it's named. The interpolated bands were cut into sheets at a row of energies, for a thermal mean at 295 K, and Chambers's formula was summed over the electrons' semiclassical orbits on them, without magnetic breakdown. Except in any section on phonons, the scattering isn't calculated. Every state is assumed to have either the same mean free path λ or the same relaxation time, whose size then cancels from the weak-field Hall coefficient.", "definitions": "The Hall tensor R is that of E = (R B) × J, and is negative for electrons. Its mean is a third of its trace. The Hall density is 1/|eR|, from that mean, and counts the carriers only for a single round pocket. ρλ is the resistivity times an equal path, and its mean is that of the mean conductivity. The Hall mobility is the size of the mean R over the mean resistivity, so in an anisotropic metal it mixes directions. It's left out where the anisotropy is extreme, or puts it above the mobility for every choice of axes. The ballistic conductance is per area of the named plane. x lies along a, y in the plane of a and b, and z at right angles to both.", "tests": "Our tests, as shares of a Hall tensor's largest component (or of 0.5e-10 m³/C, if that is more), for assumed scattering: in the main method, finer meshes and sheets moved about 4,000 metals' tensors at 0 K by a median 0.3%, about one in 100 by over 10%, and the worst by 56%. Our own sum over the triangles stands in for the orbits where the usual sheets failed, where ρλ differs over tenfold between directions, or where the tensors at 0 and 295 K lie very far apart. In PBEsol, VASP with BoltzTraP2 repeated 131 cells of up to 8 atoms within a median 2.5% for equal paths and 5% for equal times, though a tenth were over about 20% off, and the worst 73%. The finer settings moved the mean transverse magnetoresistance at 100 T nm by a median 0.3% of itself and up to 20%, where it's over 0.001%. HSE06's k-mesh is twice as coarse as the others', and neither it nor the phonons' meshes were tested.", "lab_check": "Our Hall coefficients missed their lab check, which was fixed beforehand for equal paths. In 15 nonmagnetic compounds at room temperature, two of them silicides and none an aluminide, the main method's differed from the measured ones by a median 59%, with one sign wrong, and 5 of 14 elements' signs were wrong too. For equal times the compounds' differed by 57%, with no sign wrong. With the phonons' own scattering they differed by 39%, with no sign wrong, in the 14 that gave a value. Most of the measurements are of films or were read off figures, and three doubtful ones were left out. Other studies of three of our worst misses, which we looked for only afterwards, differ from those used by up to tenfold and lie nearer to ours, so these figures may overstate our errors up to twofold.", "series": ["Crystals in I4/mmm with 2 Ge, 2 Ru and 1 X in the primitive cell: Hall coefficients", "Crystals in I4/mmm with 1 Ca, 2 Ge and 2 X in the primitive cell: Hall coefficients", "Crystals in I4/mmm with 1 Ca, 2 Ru and 2 X in the primitive cell: Hall coefficients"], "doubts": ["Some of these results are doubtful; see the notes after them."], "with_the_phonons'_scattering": "Its phonons weren't calculated, so its stability is unchecked too.", "Hall_coefficient_at_295_K_for_assumed_scattering_1e-10_m3_C": {"r²SCAN": {"equal_mean_free_paths": {"field along a": -12.9, "field along c": 2.59, "mean": -7.74}, "equal_relaxation_times": {"field along a": -9.92, "field along c": 2.19, "mean": -5.88}}, "PBEsol": {"equal_mean_free_paths": {"field along a": -11.3, "field along c": 4.37, "mean": -6.09}, "equal_relaxation_times": {"field along a": -8.96, "field along c": 2.58, "mean": -5.11}}, "LAK": {"equal_mean_free_paths": {"field along a": -13.2, "field along c": 1.47, "mean": -8.33}, "equal_relaxation_times": {"field along a": -9.48, "field along c": 2.48, "mean": -5.5}}, "HSE06": {"equal_mean_free_paths": {"field along a": -16.3, "field along c": 4.67, "mean": -9.34}, "equal_relaxation_times": {"field along a": -14.0, "field along c": 3.05, "mean": -8.3}}, "r²SCAN with spin–orbit coupling": {"equal_mean_free_paths": {"field along a": -12.9, "field along c": 1.99, "mean": -7.93}, "equal_relaxation_times": {"field along a": -9.77, "field along c": 1.78, "mean": -5.92}}}, "its_mean_for_equal_paths": {"sign": "All 5 methods with a value have it negative, though they share that assumption.", "range_across_methods_1e-10_m3_C": 3.25, "as_percent_of_their_mean_size": 41.0}, "from_that_mean": {"r²SCAN": {"sign": "as of electrons", "Hall_density_1e22_per_cm3": 0.806, "Hall_density_per_atom": 0.146, "Hall_mobility_for_each_nm_of_path_cm2_V_s": 3.27}, "PBEsol": {"sign": "as of electrons", "Hall_density_1e22_per_cm3": 1.02, "Hall_density_per_atom": 0.185, "Hall_mobility_for_each_nm_of_path_cm2_V_s": 2.78}, "LAK": {"sign": "as of electrons", "Hall_density_1e22_per_cm3": 0.749, "Hall_density_per_atom": 0.135, "Hall_mobility_for_each_nm_of_path_cm2_V_s": 3.49}, "HSE06": {"sign": "as of electrons", "Hall_density_1e22_per_cm3": 0.668, "Hall_density_per_atom": 0.121, "Hall_mobility_for_each_nm_of_path_cm2_V_s": 3.31}, "r²SCAN with spin–orbit coupling": {"sign": "as of electrons", "Hall_density_1e22_per_cm3": 0.787, "Hall_density_per_atom": 0.142, "Hall_mobility_for_each_nm_of_path_cm2_V_s": 3.33}}, "by_band_in_r²SCAN_for_equal_paths": {"about": "The bands near the Fermi level, upwards in energy, but for those with next to no part. Two that a screw axis sticks together on a face of the zone count as one.", "bands": [{"percent_of_the_conductivity": 1.8, "part_of_the_mean_Hall_coefficient_1e-10_m3_C": 0.435}, {"percent_of_the_conductivity": 15.5, "part_of_the_mean_Hall_coefficient_1e-10_m3_C": 2.01}, {"percent_of_the_conductivity": 24.0, "part_of_the_mean_Hall_coefficient_1e-10_m3_C": 1.57}, {"percent_of_the_conductivity": 56.8, "part_of_the_mean_Hall_coefficient_1e-10_m3_C": -10.5}, {"percent_of_the_conductivity": 1.8, "part_of_the_mean_Hall_coefficient_1e-10_m3_C": -1.28}]}, "magnetoresistance": {"about": "The rise of the resistivity in a field, in % and to no finer than 0.001, for equal paths. It depends only on the field times the path. A mean is over fields and currents along x, y and z. These values have no lab check.", "transverse_mean": {"r²SCAN": {"100 T nm": 1.4, "1000 T nm": 51.0}, "PBEsol": {"100 T nm": 1.4, "1000 T nm": 51.0}, "LAK": {"100 T nm": 1.4, "1000 T nm": 50.0}, "HSE06": {"100 T nm": 1.3, "1000 T nm": 51.0}, "r²SCAN with spin–orbit coupling": {"100 T nm": 1.3, "1000 T nm": 50.0}}, "longitudinal_mean": {"r²SCAN": {"100 T nm": 0.6, "1000 T nm": 9.4}, "PBEsol": {"100 T nm": 0.59, "1000 T nm": 9.5}, "LAK": {"100 T nm": 0.6, "1000 T nm": 9.3}, "HSE06": {"100 T nm": 0.31, "1000 T nm": 4.8}, "r²SCAN with spin–orbit coupling": {"100 T nm": 0.55, "1000 T nm": 9.9}}, "in_r²SCAN_at_100_T_nm": {"field along x": {"current along x": 0.44, "current along y": 0.75, "current along z": 2.1}, "field along y": {"current along x": 0.75, "current along y": 0.44, "current along z": 2.1}, "field along z": {"current along x": 1.5, "current along y": 1.5, "current along z": 0.91}}}, "Fermi_surface": {"r²SCAN": {"rho_lambda_1e-16_ohm_m2": {"along a": 19.6, "along c": 40.7, "mean": 23.7}, "mean_speed_1e5_m_s": 4.31, "ballistic_conductance_1e15_S_m2": {"(001)": 0.189, "(100)": 0.351, "(110)": 0.343, "(101)": 0.343, "(111)": 0.34}}, "PBEsol": {"rho_lambda_1e-16_ohm_m2": {"along a": 18.0, "along c": 39.0, "mean": 22.0}, "mean_speed_1e5_m_s": 3.91, "ballistic_conductance_1e15_S_m2": {"(001)": 0.195, "(100)": 0.38, "(110)": 0.372, "(101)": 0.371, "(111)": 0.369}}, "LAK": {"rho_lambda_1e-16_ohm_m2": {"along a": 19.7, "along c": 41.1, "mean": 23.9}, "mean_speed_1e5_m_s": 4.41, "ballistic_conductance_1e15_S_m2": {"(001)": 0.189, "(100)": 0.35, "(110)": 0.34, "(101)": 0.341, "(111)": 0.337}}, "HSE06": {"rho_lambda_1e-16_ohm_m2": {"along a": 23.9, "along c": 43.9, "mean": 28.2}, "mean_speed_1e5_m_s": 5.14, "ballistic_conductance_1e15_S_m2": {"(001)": 0.168, "(100)": 0.289, "(110)": 0.282, "(101)": 0.286, "(111)": 0.283}}, "r²SCAN with spin–orbit coupling": {"rho_lambda_1e-16_ohm_m2": {"along a": 19.6, "along c": 41.6, "mean": 23.8}, "mean_speed_1e5_m_s": 4.2, "ballistic_conductance_1e15_S_m2": {"(001)": 0.185, "(100)": 0.351, "(110)": 0.341, "(101)": 0.342, "(111)": 0.339}}}, "at_0_K": {"Hall_coefficient_1e-10_m3_C": {"r²SCAN": {"equal_mean_free_paths": {"field along a": -13.6, "field along c": 1.64, "mean": -8.53}, "equal_relaxation_times": {"field along a": -10.4, "field along c": 2.23, "mean": -6.22}}}, "largest_change_of_a_component_with_finer_meshes_and_sheets_in_r²SCAN": {"equal_mean_free_paths": {"1e-10_m3_C": 0.018, "percent_of_the_largest_component": 0.1}, "equal_relaxation_times": {"1e-10_m3_C": 0.02, "percent_of_the_largest_component": 0.2}}}, "copper_calculated_likewise": {"Hall_coefficient_at_295_K_1e-10_m3_C": {"with_the_phonons'_scattering": {"r²SCAN": -0.399, "PBEsol": -0.389, "RPBE": -0.477}, "equal_mean_free_paths": {"r²SCAN": -0.357, "PBEsol": -0.358, "LAK": -0.35, "HSE06": -0.375}, "equal_relaxation_times": {"r²SCAN": -0.452, "PBEsol": -0.453, "LAK": -0.444, "HSE06": -0.472}}, "transverse_magnetoresistance_at_100_T_nm_percent": {"r²SCAN": 0.027, "PBEsol": 0.027, "LAK": 0.027, "HSE06": 0.028}}, "structure_in_r²SCAN": {"conventional_cell": {"lengths_A": [4.2578, 4.2578, 9.9579], "angles_deg": [90.0, 90.0, 90.0]}, "primitive_vectors_A": [[-2.1289, 2.1289, 4.979], [2.1289, -2.1289, 4.979], [2.1289, 2.1289, -4.979]], "fractional_sites": [["Ca", 0.0, 0.0, 0.0], ["Ru", 0.75, 0.25, 0.5], ["Ru", 0.25, 0.75, 0.5], ["Ge", 0.3663, 0.3663, 0.0], ["Ge", 0.6337, 0.6337, 0.0]]}, "notes_on_the_results": {"doubts": ["In r²SCAN its ρλ differs 2.1-fold between directions, so a polycrystal's Hall coefficient can lie far from this mean."]}, "run_times": ["r²SCAN relaxation of the crystal, with a search for lower electronic states, in our DFT code (5 atoms): 394 s on 32 vCPUs (AMD EPYC 9755).", "r²SCAN Fermi sheets at 295 K, with their orbits in a magnetic field, in our DFT code (5 atoms): 236 s on 16 vCPUs (AMD EPYC).", "r²SCAN Fermi sheets at 0 K, with their orbits in a magnetic field, in our DFT code, 2 runs (5 atoms): 23 to 83 s each on 16 vCPUs (AMD EPYC).", "PBEsol Fermi sheets at 295 K, with their orbits in a magnetic field, in our DFT code (5 atoms): 130 s on 16 vCPUs (AMD EPYC).", "LAK Fermi sheets at 295 K, with their orbits in a magnetic field, in our DFT code (5 atoms): 119 s on 16 vCPUs (Intel Xeon).", "HSE06 Fermi sheets at 295 K, with their orbits in a magnetic field, in our DFT code (5 atoms): 101 s on 16 vCPUs (AMD EPYC).", "r²SCAN with spin–orbit coupling Fermi sheets at 295 K, with their orbits in a magnetic field, in our DFT code (5 atoms): 125 s on 16 vCPUs (Intel Xeon)."]}